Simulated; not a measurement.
{"property": "adsorption energy", "adsorbate": "pyridine", "adsorbate_name": "pyridine", "adsorbate_formula": "C5H5N", "surface": "bare NiO(100)", "series": ["Adsorption of pyridine on bare oxides, changing the oxide"], "definition": "The energy of the slab with one adsorbate, less those of the relaxed clean slab and the free adsorbate, so that a negative one means binding. It has no zero-point, thermal or spin–orbit term.", "method": "Plane-wave PAW DFT, with a dipole correction and Gaussian smearing of 0.01 eV, extrapolated to none. r²SCAN+rVV10 relaxed the slabs at a cutoff of 570 eV with the Γ point. rev-vdW-DF2, RPBE-D3 and HSE06-D3 are self-consistent single points on those structures, at 510 eV. D3 is the dftd3 library's, with zero damping for RPBE and Becke–Johnson damping for HSE06. The free adsorbate is in a box, at Γ, relaxed from a conformer that the learned potential OrbMol chose. The DFT code's cutoffs are the middle of a smooth edge, and its single points have its search for lower electronic states. Its runs with the adsorbate are spin-polarised, with a free moment.", "slab": "The slab was cut from the bulk crystal, with 3 planes, of which the lowest is held. Its (111) planes of Ni have opposed moments, and the lattice is cubic, at that state's relaxed volume. Its back is bare and relaxed. Its cell has 48 Ni and 48 O, and one adsorbate on one side, which is 0.73 per nm².", "search": "The learned potential PET-MAD with D3, the learned potential PET-OMat with D3 and another learned potential proposed poses from 320 starts and 128 further moves. DFT took a few steps in 10 trials, and went on to relax 5. The search was for the whole molecule, and didn't look for its reactions, whose products may lie much lower. Starts were put in contact, so a barrier may lie between the gas and a structure here.", "known_errors": "Against 25 measured energies of small molecules on bare MgO, TiO₂ and ZnO, r²SCAN+rVV10 passed our check. It missed them by 0.12 eV on average (20% of their mean), always binding too strongly, and changes between like cases by 0.08 eV (23%). The other methods' errors in the energies were 9% in rev-vdW-DF2, 17% in RPBE-D3, 24% in HSE06-D3 and 19% in ωB97M-V. None of those faces was magnetic, so this case counts as unchecked. In 76 adsorptions of molecules on silicon and, less often, its oxide and nitride, mostly weak ones, the mean differences from our values corrected to CCSD(T) were 8% (0.05 eV) for r²SCAN+rVV10, 10% for rev-vdW-DF2, 12% for ωB97M-V, 15% for RPBE-D3 and 17% for HSE06-D3. In 70 random cases, two searches that were at least as thorough as this one differed by over 0.05 eV in five (by up to 1.2 eV, or about 50%), and in a sixth only one of them found a minimum with the molecule whole. So a lower structure is missed in a few per cent or more. In 25 cases, 1.3 to 2 times the area moved the energy by 0.02 eV on average (1%), and 0.19 at most. In 27 cases on nine crystalline faces, a slab half as thick again moved it by 0.01 eV on average (1%) and 0.08 at most, but on rutile TiO₂(110) the thickness moved it by up to 0.3 eV (12%).", "notes": ["No Hubbard U is applied to Ni."], "adsorption_energy_eV": {"r²SCAN+rVV10": -1.26, "rev-vdW-DF2": -1.21, "RPBE-D3": -1.15, "HSE06-D3": -1.15}, "agreement": "The 4 functionals agree on the sign. They span 0.11 eV, or 9% of r²SCAN+rVV10's value.", "log10_of_the_desorption_rate_per_s": {"about": "Only an estimate, which takes the binding energy for the barrier. Its prefactor of 1e16 per second is assumed, and could be off by two or three powers of ten. Each 0.1 eV of error in the energy is about another, and r²SCAN+rVV10 mostly binds too strongly, so the true rate is probably higher, and may lie outside the range. A reaction may come first.", "150 °C": {"r²SCAN+rVV10": 1, "range_over_the_functionals": [1, 2]}, "300 °C": {"r²SCAN+rVV10": 5, "range_over_the_functionals": [5, 6]}}, "in_r²SCAN+rVV10": {"geometry": {"about": "A bond here is a distance within 0.4 Å of the sum of two covalent radii, or 0.3 Å with H.", "binding": "Its N is bonded to 1 Ni of the surface.", "bonds_to_the_surface": {"adsorbate N (which had bonds to 2 C) to surface Ni (which had bonds to 5 O)": {"ang": [2.04], "bond_index_ICOBI": [0.29]}}, "height_of_its_lowest_N_over_the_outermost_Ni_and_O_ang": 2.18, "angles_free_and_adsorbed_deg": {"at its bonded N": [[117.1], [118.4]]}, "largest_move_in_the_slab_but_for_H_ang": {"Ni": 0.15}, "shortest_distance_to_its_periodic_images_ang": 9.18}, "parts_of_the_energy_eV": {"straining_the_slab": 0.14, "straining_the_adsorbate": 0.02, "joining_the_two_in_those_shapes": -1.42}, "rVV10's_term_within_the_whole_eV": -0.32, "bader_charges_e": {"net_on_the_adsorbate's_atoms": 0.06, "at_its_closest_bonds_before_and_after": {"adsorbate N (which had bonds to 2 C)": [-1.24, -1.28], "surface Ni (which had bonds to 5 O)": [1.25, 1.27]}}, "dipole_of_the_free_adsorbate_debye": 2.27, "shift_of_the_vacuum_level_on_adsorption_eV": -0.9, "moments_muB": {"free_adsorbate": 0.0, "clean_slab": 0.0, "slab_with_the_adsorbate": 0.0, "of_which_on_the_adsorbate_by_hirshfeld": 0.03, "sum_of_the_slab's_atoms'_sizes_clean_and_covered": [77.9, 77.9]}, "structure": {"about": "In Å, from the slab's nearest atom, with z along the outward normal.", "cell_ang": [[11.737, 0.0, 0.0], [0.0, 11.737, 0.0], [0.0, 0.0, 25.0]], "adsorbate": ["C -0.01 0.01 4.81", "C -0.85 -0.84 4.10", "C -0.82 -0.82 2.72", "N -0.01 0.00 2.03", "C 0.80 0.82 2.72", "C 0.83 0.85 4.11", "H -0.02 0.01 5.90", "H -1.52 -1.53 4.61", "H -1.44 -1.46 2.11", "H 1.43 1.46 2.11", "H 1.50 1.54 4.61"], "nearest_atoms_of_the_slab": ["Ni 0.00 0.00 0.00", "O -1.49 -1.49 -0.15", "O 1.49 1.49 -0.15", "O -1.49 1.49 -0.15", "O 1.49 -1.49 -0.15", "Ni 0.00 -2.94 -0.16", "Ni -0.01 2.94 -0.17", "Ni -2.94 0.01 -0.17", "Ni 2.93 -0.01 -0.16", "Ni -2.95 -2.94 -0.17", "Ni 2.94 2.94 -0.17", "O 1.46 4.40 -0.13", "O -1.47 -4.40 -0.13", "O -4.41 -1.46 -0.13", "O 4.40 1.47 -0.13"]}}, "orbital_levels_from_the_vacuum_eV": {"about": "A thin slab's edges differ from a thick crystal's, and may be those of either face. An empty level within 1.2 eV of the vacuum is left out.", "r²SCAN+rVV10": {"clean_slab_over_the_whole_zone": {"highest_filled": -4.78, "lowest_empty": -2.9}, "free_adsorbate": {"highest_filled": -6.22, "lowest_empty": -1.66}, "with_the_adsorbate_on_the_mesh": {"highest_filled": -3.87, "lowest_empty": -2.03, "shares_of_those_on_the_adsorbate": [0.0, 0.05]}}, "HSE06": {"clean_slab_over_the_whole_zone": {"highest_filled": -5.59, "lowest_empty": -2.0}, "free_adsorbate": {"highest_filled": -7.09, "lowest_empty": -1.31}, "with_the_adsorbate_on_the_mesh": {"highest_filled": -4.7, "lowest_empty": -1.49, "shares_of_those_on_the_adsorbate": [0.0, 0.97]}}}, "runs_below": "They are those on the slab with its adsorbate, and any that ran out of memory. The references' had like inputs, and are left out with their warnings. The first steps were stopped after six on purpose, which the DFT code can call a failure.", "run_times": ["relaxations with a learned potential, and not DFT (107 atoms): 39 s on one shared H100.", "search for poses with the learned potential PET-MAD-S 1.6.0 and D3 (107 atoms): 1,353 s on 16 vCPUs (Intel Xeon).", "search for poses with the learned potential PET-OMat-S 1.0.0 and D3 (107 atoms): 1,048 s on 16 vCPUs (Intel Xeon).", "r²SCAN+rVV10 first steps from several poses in the DFT code, 3 runs (107 atoms): 873 to 2,185 s each on 8 vCPUs (AMD EPYC, Intel Xeon).", "r²SCAN+rVV10 relaxation, 5 runs (107 atoms): 183 to 741 s each on 8 vCPUs (AMD EPYC, Intel Xeon).", "r²SCAN+rVV10 single point (107 atoms): 503 s on 8 vCPUs (AMD EPYC).", "rev-vdW-DF2 and RPBE single points (107 atoms): 575 s on 8 vCPUs (Intel Xeon).", "run in the DFT code that needed more memory: 1,832 s on 8 vCPUs (Intel Xeon).", "HSE06 single point (107 atoms): 1,817 s on 16 vCPUs (Intel Xeon)."]}